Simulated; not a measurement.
{"formula": "SrNi2Si2", "space_group": "Fddd", "property": "orbital make-up of the electronic states", "method": {"name": "r²SCAN, with Löwdin's projections of the states", "program": "our DFT code", "known_error": "In our tests on 61 crystals, our DFT code and VASP agreed within 0.05 eV on a centre and 1 point on a share nine times in ten, but another choice of orbitals often changes a share by 10 to 60% of itself, and typically moves a centre by 0.1 eV, or by 0.3 for an early metal's d and 0.7 for a metal's p."}, "notes": ["Our DFT code projects the states on free atoms' orbitals, made orthogonal by Löwdin's method, and our own script averages over energy, so counts and shares are approximate.", "A shell's centre is the mean energy of the middle 80% of its filled states, over all its element's atoms, and its marks are the means around their 10% and 90% points. Its count includes its share of the bonds, so a formally empty shell has one too.", "Energies are from the Fermi level, and states are counted down to −12 eV, or −17 for Si 3p. A shell may have gaps between its marks, so its centre is a mean and needn't be a level. Weight in a distant band can pull a mark far out, and the centre too.", "Densities of states are of both spins, and are converged to about 5%, except beside narrow peaks and in dips. Those at the Fermi level are averaged over about 0.1 eV, so beside a steep edge they take in its tail.", "The rest of the states lies in shells that aren't named, such as most elements' outer s, or in no orbital, as between the atoms. Most metals' empty p shells aren't projected on, so their neighbours' counts and shares take in part of that weight.", "The empty d shell of Sr is projected on for the shares, and not for the counts.", "The d shell of Sr is wide enough to take in part of the neighbours' states, so its weight at the Fermi level can be too high."], "values": {"filled_shells": {"Ni 3d": {"electrons_per_atom": 8.9, "centre_eV": -2.5, "lower_mark_eV": -3.8, "upper_mark_eV": -1.2}, "Si 3p": {"electrons_per_atom": 3.2, "centre_eV": -3.23, "lower_mark_eV": -5.6, "upper_mark_eV": -0.6}}, "states_at_the_fermi_level_per_eV_per_atom": 0.58, "mean_states_per_eV_per_atom_in_ranges_from_the_fermi_level": {"−1.5 to 0 eV": 0.54, "−0.3 to 0 eV": 0.63, "0 to 0.3 eV": 0.56, "0 to 1.5 eV": 0.41}, "shares_at_the_fermi_level_percent": {"Ni 3d": 39, "Si 3p": 32, "Sr 4d": 18, "the rest": 10}, "states_at_the_fermi_level_per_eV_per_atom_of_its_element": {"Sr 4d": 0.53, "Ni 3d": 0.57, "Si 3p": 0.46}}, "structure": {"origin_choice": 2, "cell": {"a": 5.819, "b": 10.117, "c": 11.754}, "sites": [["Sr", "8a", 0.125, 0.125, 0.125], ["Ni", "16g", 0.125, 0.125, 0.5103], ["Si", "16f", 0.125, 0.444, 0.125]], "relaxed_in": "r²SCAN", "starting_structure": "a calculated one from the Alexandria database"}, "ground_state": {"method": "r²SCAN", "program": "our DFT code", "energy_above_hull_meV_per_atom": 34, "magnetic_order": "none"}, "notes_on_the_results": {"notes": ["Within 1.5 eV of the Fermi level the density of states, per eV and atom and averaged over about 0.1 eV, is highest (0.77) at −1.05 eV. It stays above half of that from −1.28 to +0.68 eV. Within 1.5 eV of the Fermi level it is lowest (0.10) at −1.40 eV.", "The remaining notes are on the crystal's structure and ground state.", "The crystal lies 34 meV per atom above another structure of this formula, one built by analogy with a form of BaNi₂Si₂, in space group Cmcm."]}, "run_times": {"this_property": ["Our DFT code, r²SCAN single point with density of states, 2 runs (10 atoms, 8×8×8 k-mesh, 14×14×14 k-mesh for the density of states): 18 to 45 s each on 16 vCPUs.", "Of these, the runs added for the analysis of the shells (methods run: r²SCAN) used 4.8 vCPU-minutes.", "Of these, the runs added for the analysis of the Fermi level (methods run: r²SCAN) used 12 vCPU-minutes.", "A calculation may also rest on runs that weren't added for it."]}}